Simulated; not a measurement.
{"title": "Ge in place of In, by its depth in InN(10-10)", "sort": "surface segregation", "process": "epitaxy on InN from the vapour, or its doping, pretreatment or contamination", "equation": "Ge (deep) + In (shallow) → Ge (shallow) + In (deep)", "surface": "InN(10-10): the unreconstructed m-plane. It is clean.", "series": [{"series": "surface segregation, as the crystal changes (dopant: Ge; its sublattice: cation sites; face: (10-10); cover: none)", "what_changes": "the crystal", "here": "InN"}, {"series": "surface segregation, as the dopant changes (its sublattice: cation sites; crystal: InN; face: (10-10); cover: none)", "what_changes": "the dopant", "here": "Ge"}, {"series": "surface segregation, as the face changes (dopant: Ge; its sublattice: cation sites; crystal: InN; cover: none)", "what_changes": "the face", "here": "(10-10)"}], "method": {"slab": "The slab has 10 atomic layers, and was built at the bulk's r²SCAN+rVV10 lattice constants. Its lowest two layers are held, as is the underside's ending of H. The top's reconstruction and cover were chosen, and weren't tested against others. The dopant was relaxed from the lattice's sites, and from those with four neighbours in the lattice also with one bond stretched. No other form, such as an interstitial, was searched for. For this record DFT relaxed all but the 48 held atoms of the slab's 176 (In₇₉GeN₈₀H₁₆), in a periodic cell of 14.15 by 11.41 Å at 90° (1.61 nm²) that is 27.5 Å high.", "dft": "Plane-wave PAW DFT in our DFT code, with a cutoff of 510 eV (around which the plane waves fade out), a 2×2 mesh of k-points shifted from Γ by 0.5 and 0.5 of a step, Gaussian smearing of 0.02 eV and a dipole correction. Structures were converged on r²SCAN+rVV10's own forces, to 0.03 eV/Å unless a doubt says otherwise, by our optimiser, in which a learned potential only chooses the next point. Each energy is then a single point with a search for lower electronic states, magnetic ones included. The values in HSE06-D3(BJ), rev-vdW-DF2 and RPBE are such single points on r²SCAN+rVV10's structures, and not those methods' own minima or saddles. RPBE has no dispersion term, so can put a state that dispersion binds, as it does a large adsorbed molecule, far too high.", "search": "Each slab was relaxed by DFT from the built lattice, with no search for rebuilt forms, so a lower form may exist.", "warnings": "The optimiser's points go through the program's interface for dynamics, which can warn of a trajectory's energy whenever the search jumps to an unrelated structure. A real change of electronic state at a given structure shows against its single point, and is then listed as a doubt."}, "known_errors": ["This sort of step missed our check against measurements. Against 6 measured segregation enthalpies on Si(001) and Ge(001), r²SCAN+rVV10 was off by 0.29 eV on average (53% of their mean size), and too low in 4. On the same structures the error was 0.30 eV (53%) in HSE06-D3(BJ), 0.26 eV (47%) in rev-vdW-DF2, 0.28 eV (51%) in RPBE. Of 9 differences over 0.3 eV between those cases, r²SCAN+rVV10 had the right sign in 8, and was off by 0.39 eV (72%) on average. The references are all one laboratory's, from growth that may not have reached equilibrium, and no compound was checked.", "On our structures, mostly of non-metals, VASP's single points repeated 133 of r²SCAN+rVV10's barriers to 0.008 eV on average (1% of their mean size), and 159 reaction energies to 0.012 eV (1%). A finer k-mesh moved such values by under 0.01 eV on average (under 1%), and by 0.17 eV at most.", "Segregation energies can depend more on the k-mesh than that average, where the dopant gives a carrier. A dopant can also give its carrier to the surface's own states, and its energy then needn't have levelled off by the deep reference's layer.", "Energies are electronic ones, extrapolated to no smearing, with no zero-point, thermal or entropy terms and no spin–orbit coupling. They hold for this slab and coverage, and the slab's size wasn't varied for this case."], "values": [{"quantity": "segregation energy to the top atomic layer", "definition": "The neutral slab's energy with the Ge atom there, less that with it in the sixth atomic layer, so it's negative where the shallower site is favoured. There is one Ge atom to 161 Å² of the face, so neither state is the dilute bulk's.", "eV": {"r²SCAN+rVV10": -0.06, "HSE06-D3(BJ)": -0.01, "rev-vdW-DF2": -0.03, "RPBE": -0.09}, "agreement": "The slab's 3 methods with dispersion agree on the sign, and span 0.05 eV. RPBE, without dispersion, has the same sign as r²SCAN+rVV10."}, {"quantity": "segregation energy to the second atomic layer", "definition": "As for the value before, at this site.", "eV": {"r²SCAN+rVV10": -0.72, "HSE06-D3(BJ)": -0.75, "rev-vdW-DF2": -0.66, "RPBE": -0.65}, "agreement": "The slab's 3 methods with dispersion agree on the sign, and span 0.09 eV, or 12% of r²SCAN+rVV10's value. RPBE, without dispersion, has the same sign as r²SCAN+rVV10."}, {"quantity": "segregation energy to the third atomic layer", "definition": "As for the value before, at this site.", "eV": {"r²SCAN+rVV10": 0.06, "HSE06-D3(BJ)": 0.06, "rev-vdW-DF2": 0.04, "RPBE": 0.01}, "agreement": "The slab's 3 methods with dispersion agree on the sign, and span 0.02 eV."}, {"quantity": "segregation energy to the fourth atomic layer", "definition": "As for the value before, at this site.", "eV": {"r²SCAN+rVV10": -0.15, "HSE06-D3(BJ)": -0.16, "rev-vdW-DF2": -0.13, "RPBE": -0.13}, "agreement": "The slab's 3 methods with dispersion agree on the sign, and span 0.03 eV, or 20% of r²SCAN+rVV10's value. RPBE, without dispersion, has the same sign as r²SCAN+rVV10."}], "notes": ["HSE06-D3(BJ)'s values are less sure, since the program warned of the state “Ge in the top atomic layer”, the state “Ge in the second atomic layer”, the state “Ge in the third atomic layer”, the state “Ge in the fourth atomic layer” and the state “Ge in the sixth atomic layer” (gap may close).", "In HSE06-D3(BJ) the atoms' moments differ much from r²SCAN+rVV10's in the state “Ge in the third atomic layer”, the state “Ge in the fourth atomic layer” and the state “Ge in the sixth atomic layer”."], "states": {"about": "All of these are r²SCAN+rVV10's, unless a key names another method. An atom's number is its place in the cell, and a bonded neighbour is any atom within about 1.3 times the sum of the covalent radii, which at a saddle can be a mere contact. Atoms' moments are Hirshfeld's. A slab's gap and edges are those of the whole thin slab at its k-points, surface states and underside included, so they aren't the material's own. Those points omit Γ, so they can overstate even the slab's gap, and serve only to compare states. The dipole is the whole cell's, and is positive where its positive end is on top.", "each": [{"state": "Ge in the top atomic layer", "formula": "In₇₉GeN₈₀H₁₆", "forms_relaxed_by_dft": 1, "bonded_neighbours_Å": {"Ge2": "N6 1.75, N23 1.84, N22 1.84"}, "bader_charges_e": {"Ge2": 1.79}, "moments_muB": {"cell": 0.62}, "gap_eV": {"r²SCAN+rVV10": 0.02, "HSE06-D3(BJ)": 0.11}, "band_edges_from_the_vacuum_eV": {"HSE06-D3(BJ)": {"highest_filled": -4.17, "lowest_empty": -4.06}}, "dipole_e_Å": 0.66, "positions_Å": "Ge2 5.31 2.99 20.41; N6 5.31 4.72 20.67; N22 3.72 2.18 19.94; N23 6.89 2.18 19.94"}, {"state": "Ge in the second atomic layer", "formula": "In₇₉GeN₈₀H₁₆", "forms_relaxed_by_dft": 2, "bonded_neighbours_Å": {"Ge18": "N13 1.85, N14 1.85, N22 1.92, N46 1.93"}, "bader_charges_e": {"Ge18": 2.05}, "moments_muB": {"cell": 0.54}, "gap_eV": {"r²SCAN+rVV10": 0.02, "HSE06-D3(BJ)": 0.1}, "band_edges_from_the_vacuum_eV": {"HSE06-D3(BJ)": {"highest_filled": -4.01, "lowest_empty": -3.91}}, "dipole_e_Å": 0.77, "positions_Å": "N13 1.98 -0.59 20.64; N14 5.10 -0.59 20.64; Ge18 3.54 -0.03 19.83; N22 3.54 1.88 19.83; N46 3.54 -0.63 17.99"}, {"state": "Ge in the third atomic layer", "formula": "In₇₉GeN₈₀H₁₆", "forms_relaxed_by_dft": 2, "bonded_neighbours_Å": {"Ge34": "N38 1.89, N53 1.90, N54 1.90, N22 1.92"}, "bader_charges_e": {"Ge34": 2.0}, "gap_eV": {"r²SCAN+rVV10": 0.01, "HSE06-D3(BJ)": 0.1}, "dipole_e_Å": 0.55, "positions_Å": "N22 3.54 2.19 19.57; Ge34 3.54 2.86 17.77; N38 3.54 4.75 17.84; N53 1.96 2.22 16.92; N54 5.11 2.22 16.92"}, {"state": "Ge in the fourth atomic layer", "formula": "In₇₉GeN₈₀H₁₆", "forms_relaxed_by_dft": 2, "bonded_neighbours_Å": {"Ge50": "N46 1.89, N47 1.89, N78 1.91, N54 1.92"}, "bader_charges_e": {"Ge50": 2.02}, "gap_eV": {"r²SCAN+rVV10": 0.0, "HSE06-D3(BJ)": 0.09}, "dipole_e_Å": 0.57, "positions_Å": "N46 3.75 -0.62 17.72; N47 6.86 -0.62 17.72; Ge50 5.31 -0.03 16.83; N54 5.31 1.89 16.82; N78 5.31 -0.64 15.01"}, {"state": "Ge in the sixth atomic layer", "formula": "In₇₉GeN₈₀H₁₆", "forms_relaxed_by_dft": 2, "bonded_neighbours_Å": {"Ge82": "N78 1.90, N77 1.90, N110 1.91, N86 1.91"}, "bader_charges_e": {"Ge82": 2.02}, "gap_eV": {"r²SCAN+rVV10": 0.0, "HSE06-D3(BJ)": 0.08}, "dipole_e_Å": 0.38, "positions_Å": "N77 1.98 -0.64 14.66; N78 5.10 -0.64 14.66; Ge82 3.54 -0.02 13.76; N86 3.54 1.89 13.75; N110 3.54 -0.64 11.95"}]}, "run_times": ["r²SCAN+rVV10 relaxation in our DFT code, with the learned potential PET-MAD choosing the steps, 9 runs (176 atoms): 309 to 1,843 s each on 32 vCPUs (AMD EPYC, Intel Xeon).", "r²SCAN+rVV10 single point in our DFT code, with a search for lower electronic states, 9 runs (176 atoms): 163 to 663 s each on 32 vCPUs (AMD EPYC, Intel Xeon).", "rev-vdW-DF2 single point in our DFT code, with a search for lower electronic states, 5 runs (176 atoms): 117 to 187 s each on 32 vCPUs (AMD EPYC).", "RPBE single point in our DFT code, with a search for lower electronic states, 5 runs (176 atoms): 93 to 410 s each on 32 vCPUs (AMD EPYC, Intel Xeon).", "HSE06-D3(BJ) single point in our DFT code, with a search for lower electronic states, 5 runs (176 atoms): 39 to 41 s each on one H100."]}